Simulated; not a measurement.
{"material": "amorphous SiO₂/largely crystalline HfO₂ with an oxide layer of 50% Ba and 50% Mg", "family": "dipole layers between amorphous silica and largely crystalline hafnia", "design": {"dopant": "Ba", "codopant": "Mg", "share": 50}, "added_cations_1e14_per_cm2": {"Ba": 3.63, "Mg": 3.63}, "method": "Learned potentials made this structure. NEP89 quenched the two films, and PET-MAD relaxed them, and then, with every mass set to 25 u, melted the middle of the stack at 5000 K, held it at 3200 K for 4.5 ps, cooled it to 1400 K in 9 ps and then to 100 K, and relaxed it. r²SCAN at 500 eV (PAW, Γ point, dipole correction) then relaxed it for up to 12 steps, towards 0.12 eV/Å. Atoms tagged 0 stayed where the potentials put them, and those tagged 2 moved as one body. The undoped stacks' and crystalline oxides' values were calculated beforehand in the DFT code, with the same PAW files. A threshold shift is the vacuum step of a blank, which is the same stack with a layer of HfO₂, less this stack's.", "check_against_measurements": "This method missed its check: for six elements, differences between mean shifts were 0.32 V off, where 0.25 was allowed and predicting no change gives 0.44. That supports a large change's direction, and not its size. The other quantities are unchecked. No measured shift was compared for Ba.", "limits": "There is no silicon channel, gate metal or fixed charge, and the layer was put at the interface by hand. The potentials have no explicit long-range electrostatics. PET-MAD's energies favour large dipoles more than r²SCAN's do, so it probably exaggerates differences between layers. The slab's free faces can set its gap. The melt's height is fixed by an assumed volume for each oxide, which the added thickness mostly repeats.", "note": "This is one small glass. Its step scatters from glass to glass by 0.6 to 1.2 V, depending on the layer, so only the mean of many is a prediction. A state's shares are as the DFT code divides it among the atoms, and another division would give other shares.", "zero_of_the_shifts": "The blank only adds HfO₂ to HfO₂, which should shift nothing, yet its vacuum step lies 0.26 ± 0.05 V from that of the stack with no layer, for an unknown cause. So the zero of these shifts is unsure by about that much, and those from the blank were mostly more negative than the measured ones.", "threshold_shift_of_all_cells_V": {"mean": -0.983, "standard_error": 0.074, "cells": 128, "mean_from_the_stack_with_no_layer": -0.718}, "r2SCAN": {"vacuum_step_hafnia_less_silica_eV": 0.597, "slab_gap_eV": 3.123, "highest_filled_state_shares": {"O": 0.94, "Si": 0.0, "Hf": 0.03, "Mg": 0.01, "Ba": 0.02}, "lowest_empty_state_shares": {"O": 0.63, "Si": 0.18, "Hf": 0.0, "Mg": 0.02, "Ba": 0.17}, "threshold_shift_V": -2.141, "largest_force_left_eV_per_angstrom": 0.086, "dopants": {"Ba": {"effective_coordination_number": 5.34, "oxygen_bond_angstrom": 2.684, "share_of_its_oxygens_on_Si": 0.61, "share_of_its_oxygens_on_Hf": 0.48}, "Mg": {"effective_coordination_number": 4.28, "oxygen_bond_angstrom": 2.019, "share_of_its_oxygens_on_Si": 0.4, "share_of_its_oxygens_on_Hf": 0.6}}, "Si_O_Si_bridges": 43, "oxygens_on_one_Si": 10, "O_O_bonds": 0}, "structure_from_the_learned_potentials": {"cell_angstrom": [10.5, 10.5, 29.0], "elements": "O Si Si Si O O O Si O O O O O O O Si O O Si Si O O Si O O Si O O Si O Si O Si O Si O O O Si O O O O O Si Si O O O Si O O O O Si O O Si O O O O O Si O Si O Si Si Si O O O O O Hf O Hf O O Hf Hf Hf Hf Hf O O O Hf O O O O Hf O Hf O O O O O O O O O O O O O Hf O Hf Hf O Hf Hf O O O O Hf Hf O O O Hf O O Hf O Hf Hf Hf O O O Hf O O O O Hf O O Mg Mg O Mg O O Mg Ba Ba O O O Ba O O Ba", "tags": "1110101001101010110001001000111010000111111011110110101010000101001110101111211111112121212222212212122212221221222111112111222111222211221221211111111111111111", "positions_angstrom": [[7.682, 7.682, 12.486], [6.546, 9.851, 10.443], [9.286, 7.853, 12.58], [6.634, 8.382, 7.509], [5.426, 2.109, 13.463], [3.826, 2.789, 8.824], [8.066, 10.148, 11.049], [9.465, 2.589, 8.277], [0.504, 2.255, 7.813], [8.144, 3.792, 14.196], [9.955, 7.832, 11.071], [0.215, 10.23, 7.771], [3.331, 7.208, 11.058], [9.564, 5.928, 6.09], [5.845, 0.747, 11.068], [0.152, 10.073, 6.135], [1.511, 3.042, 10.579], [6.701, 8.789, 14.688], [8.408, 1.641, 5.84], [4.251, 2.934, 7.285], [5.741, 6.997, 7.511], [3.82, 0.042, 12.859], [5.97, 5.375, 7.432], [7.142, 5.053, 6.368], [5.969, 6.316, 10.781], [5.689, 0.572, 6.102], [8.088, 7.968, 6.966], [10.138, 7.206, 8.4], [0.369, 1.917, 10.69], [1.925, 5.729, 12.73], [7.068, 5.176, 10.318], [8.391, 1.663, 7.475], [3.164, 3.186, 10.271], [6.766, 9.087, 8.952], [2.854, 0.858, 6.148], [1.548, 0.157, 5.476], [4.211, 0.313, 5.432], [1.196, 0.66, 9.977], [9.994, 6.643, 9.917], [6.467, 5.574, 18.261], [7.098, 3.951, 11.286], [9.607, 9.44, 13.03], [3.326, 4.759, 10.556], [4.683, 4.481, 6.985], [6.599, 7.555, 13.72], [4.955, 7.378, 11.372], [5.085, 7.453, 13.003], [9.52, 2.34, 9.888], [3.076, 2.492, 6.223], [4.953, 2.617, 15.05], [0.964, 5.978, 10.241], [6.43, 4.784, 8.868], [8.599, 5.836, 10.12], [9.149, 4.119, 7.881], [7.313, 4.791, 15.122], [2.651, 0.53, 7.758], [9.968, 6.983, 13.692], [9.586, 7.378, 6.867], [9.504, 0.503, 5.442], [8.792, 3.213, 5.442], [6.974, 1.133, 5.252], [3.807, 2.273, 11.41], [6.045, 9.573, 6.597], [4.708, 1.19, 12.217], [5.433, 1.809, 7.139], [8.686, 4.574, 6.387], [10.361, 1.109, 11.981], [8.938, 0.263, 12.314], [2.296, 5.855, 11.195], [1.196, 0.878, 8.392], [8.235, 1.243, 13.329], [10.424, 8.464, 5.97], [8.312, 2.587, 20.125], [2.864, 7.707, 17.983], [1.579, 2.502, 20.099], [8.278, 6.365, 18.017], [10.186, 1.219, 21.933], [3.154, 4.029, 19.635], [4.91, 2.566, 20.052], [10.166, 1.941, 18.569], [4.89, 1.592, 18.245], [10.3, 3.716, 19.552], [10.232, 8.66, 19.609], [6.879, 8.999, 19.506], [6.686, 4.998, 23.322], [0.5, 4.209, 17.629], [4.937, 8.95, 23.686], [8.262, 5.402, 16.261], [4.937, 7.582, 22.216], [1.416, 5.113, 19.711], [3.181, 3.747, 21.736], [6.685, 6.465, 21.927], [10.189, 3.747, 21.739], [10.185, 4.996, 23.324], [3.184, 1.218, 21.93], [8.22, 1.392, 18.365], [4.933, 3.7, 23.686], [1.438, 8.946, 23.688], [5.036, 8.056, 19.781], [10.185, 6.466, 21.931], [8.722, 10.081, 19.178], [1.438, 3.699, 23.698], [1.435, 0.889, 23.748], [8.435, 0.893, 23.747], [6.65, 2.787, 18.104], [8.432, 6.144, 23.745], [6.693, 3.745, 21.738], [4.937, 0.891, 23.74], [0.994, 9.899, 18.771], [4.936, 2.332, 22.215], [6.693, 8.995, 21.733], [1.67, 3.411, 16.145], [1.435, 7.581, 22.213], [1.434, 6.143, 23.746], [8.436, 7.583, 22.214], [1.493, 6.215, 17.858], [3.51, 0.143, 18.55], [1.398, 7.742, 20.173], [7.263, 8.1, 17.766], [6.344, 0.21, 18.586], [10.186, 10.243, 23.319], [1.615, 1.208, 18.392], [1.581, 5.741, 15.84], [8.658, 4.947, 19.391], [3.187, 6.467, 21.931], [6.688, 10.246, 23.318], [10.188, 8.995, 21.732], [5.917, 3.908, 15.41], [6.637, 4.075, 19.648], [8.398, 7.643, 20.078], [1.435, 2.334, 22.222], [8.438, 2.336, 22.22], [3.185, 10.242, 23.317], [8.441, 3.701, 23.697], [4.808, 5.131, 19.959], [3.133, 2.7, 17.998], [3.184, 4.995, 23.322], [6.689, 1.217, 21.928], [1.363, 1.47, 16.444], [4.937, 6.143, 23.748], [8.439, 8.949, 23.689], [4.68, 6.612, 18.253], [3.185, 8.994, 21.731], [8.6, 1.24, 16.416], [9.267, 2.376, 14.958], [7.234, 2.85, 12.776], [3.454, 3.21, 15.009], [0.508, 5.428, 14.172], [3.299, 5.166, 17.843], [4.944, 7.13, 16.402], [2.944, 8.955, 19.561], [1.879, 9.367, 11.924], [8.862, 9.286, 15.953], [5.071, 1.439, 16.129], [5.358, 8.866, 10.939], [10.166, 7.336, 17.936], [3.904, 5.727, 14.688], [0.385, 3.49, 14.677], [6.711, 6.04, 14.271], [4.292, 9.422, 15.88]]}, "structure_after_r2SCAN": {"cell_angstrom": [10.5, 10.5, 29.0], "elements": "O Si Si Si O O O Si O O O O O O O Si O O Si Si O O Si O O Si O O Si O Si O Si O Si O O O Si O O O O O Si Si O O O Si O O O O Si O O Si O O O O O Si O Si O Si Si Si O O O O O Hf O Hf O O Hf Hf Hf Hf Hf O O O Hf O O O O Hf O Hf O O O O O O O O O O O O O Hf O Hf Hf O Hf Hf O O O O Hf Hf O O O Hf O O Hf O Hf Hf Hf O O O Hf O O O O Hf O O Mg Mg O Mg O O Mg Ba Ba O O O Ba O O Ba", "tags": "1110101001101010110001001000111010000111111011110110101010000101001110101111211111112121212222212212122212221221222111112111222111222211221221211111111111111111", "positions_angstrom": [[7.724, 7.503, 12.407], [6.554, 9.759, 10.452], [9.313, 7.706, 12.586], [6.634, 8.382, 7.509], [5.452, 1.97, 13.359], [3.826, 2.789, 8.824], [8.088, 9.992, 11.023], [9.465, 2.589, 8.277], [0.504, 2.255, 7.813], [8.169, 3.53, 14.123], [10.033, 7.705, 11.098], [0.215, 10.23, 7.771], [3.324, 7.124, 11.121], [9.564, 5.928, 6.09], [5.863, 0.662, 10.998], [0.152, 10.073, 6.135], [1.5, 2.974, 10.603], [6.935, 8.417, 14.729], [8.408, 1.641, 5.84], [4.251, 2.934, 7.285], [5.741, 6.997, 7.511], [3.852, -0.095, 12.758], [5.97, 5.375, 7.432], [7.142, 5.053, 6.368], [5.936, 6.186, 10.84], [5.689, 0.572, 6.102], [8.088, 7.968, 6.966], [10.138, 7.206, 8.4], [0.355, 1.845, 10.707], [1.804, 5.616, 12.684], [7.084, 5.124, 10.324], [8.391, 1.663, 7.475], [3.149, 3.124, 10.284], [6.766, 9.087, 8.952], [2.854, 0.858, 6.148], [1.548, 0.157, 5.476], [4.211, 0.313, 5.432], [1.2, 0.621, 9.966], [10.018, 6.577, 9.9], [6.552, 5.107, 18.169], [7.184, 3.848, 11.215], [9.63, 9.297, 13.021], [3.321, 4.688, 10.586], [4.683, 4.481, 6.985], [6.69, 7.28, 13.677], [4.952, 7.287, 11.423], [5.131, 7.358, 13.048], [9.525, 2.296, 9.878], [3.076, 2.492, 6.223], [4.974, 2.372, 14.962], [0.989, 5.882, 10.143], [6.43, 4.784, 8.868], [8.598, 5.81, 10.084], [9.149, 4.119, 7.881], [7.315, 4.535, 15.018], [2.651, 0.53, 7.758], [9.951, 6.843, 13.734], [9.586, 7.378, 6.867], [9.504, 0.503, 5.442], [8.792, 3.213, 5.442], [6.974, 1.133, 5.252], [3.806, 2.162, 11.359], [6.045, 9.573, 6.597], [4.719, 1.073, 12.147], [5.433, 1.809, 7.139], [8.686, 4.574, 6.387], [10.333, 0.985, 11.958], [8.933, 0.099, 12.296], [2.264, 5.78, 11.184], [1.196, 0.878, 8.392], [8.17, 1.057, 13.264], [10.424, 8.464, 5.97], [8.365, 2.083, 19.967], [2.973, 7.28, 17.823], [1.634, 1.99, 19.936], [8.326, 5.956, 17.965], [10.239, 0.683, 21.778], [3.196, 3.542, 19.515], [4.969, 2.07, 19.903], [10.219, 1.484, 18.392], [4.943, 1.178, 18.086], [10.343, 3.228, 19.418], [10.293, 8.23, 19.49], [6.926, 8.565, 19.374], [6.739, 4.462, 23.166], [0.516, 3.821, 17.52], [4.99, 8.414, 23.531], [8.29, 5.173, 16.116], [4.99, 7.046, 22.06], [1.458, 4.608, 19.634], [3.235, 3.211, 21.58], [6.739, 5.93, 21.772], [10.242, 3.211, 21.584], [10.238, 4.46, 23.169], [3.237, 0.682, 21.775], [8.269, 0.931, 18.189], [4.986, 3.165, 23.531], [1.492, 8.41, 23.532], [5.1, 7.587, 19.62], [10.238, 5.93, 21.776], [8.78, 9.611, 18.981], [1.491, 3.164, 23.543], [1.488, 0.353, 23.593], [8.489, 0.357, 23.592], [6.718, 2.34, 17.953], [8.485, 5.608, 23.59], [6.746, 3.209, 21.583], [4.99, 0.355, 23.585], [1.103, 9.476, 18.735], [4.99, 1.796, 22.06], [6.746, 8.459, 21.577], [1.665, 3.068, 16.012], [1.488, 7.045, 22.058], [1.488, 5.607, 23.59], [8.49, 7.047, 22.058], [1.542, 5.827, 17.858], [3.581, -0.302, 18.331], [1.439, 7.197, 19.959], [7.28, 7.666, 17.65], [6.374, -0.261, 18.376], [10.239, 9.707, 23.164], [1.678, 0.772, 18.206], [1.586, 5.407, 15.778], [8.717, 4.474, 19.291], [3.241, 5.931, 21.776], [6.741, 9.711, 23.162], [10.241, 8.46, 21.576], [5.924, 3.668, 15.337], [6.717, 3.591, 19.521], [8.451, 7.177, 19.92], [1.488, 1.798, 22.067], [8.491, 1.8, 22.065], [3.238, 9.707, 23.162], [8.494, 3.165, 23.542], [4.866, 4.636, 19.821], [3.182, 2.266, 17.848], [3.238, 4.46, 23.167], [6.743, 0.682, 21.773], [1.38, 1.105, 16.264], [4.991, 5.607, 23.593], [8.492, 8.414, 23.534], [4.742, 6.101, 18.148], [3.238, 8.459, 21.575], [8.656, 0.792, 16.257], [9.238, 2.058, 14.873], [7.248, 2.686, 12.67], [3.464, 2.935, 14.899], [0.426, 5.188, 14.185], [3.298, 4.728, 17.757], [5.083, 6.565, 16.289], [2.989, 8.515, 19.401], [1.853, 9.31, 12.027], [9.131, 8.808, 15.949], [5.12, 1.147, 15.97], [5.395, 8.744, 10.941], [10.207, 6.95, 17.801], [3.86, 5.446, 14.548], [0.37, 3.19, 14.557], [6.744, 5.717, 14.048], [4.723, 8.972, 16.026]]}, "run_times": ["melt and quench of 2 cells with the learned potential PET-MAD, 64 runs (160 atoms): 2,010 to 4,848 s each on 4 vCPUs (AMD EPYC, Intel Xeon).", "r²SCAN relaxation, 128 runs (160 atoms): 110 to 1,041 s each on 16 vCPUs (AMD EPYC, Intel Xeon).", "HSE06 single point, 4 runs (160 atoms): 398 to 559 s each on 16 vCPUs (AMD EPYC)."]}